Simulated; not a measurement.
{"formula": "BaHf(PO4)2", "space_group": "C2/m", "property": "Seebeck coefficient against doping and temperature", "of": {"carriers": "holes"}, "method": {"name": "Boltzmann equation at a constant relaxation time, on HSE06's bands with spin–orbit coupling, as our own script fitted them to its levels and r²SCAN's", "program": "The DFT code and BoltzTraP2 26.3.1"}, "notes": ["BoltzTraP2 interpolated the bands from 228 k-points that symmetry leaves distinct, and misses further points near the edges by about 1 meV.", "Each mass is that of one parabolic band with as many holes and the same conductivity or Seebeck coefficient.", "While one sign of carrier conducts, the coefficient depends on how the relaxation time changes with energy, and not on its length. The second set of values has scattering in proportion to the density of states, which in doped crystals missed measurements by more, nearly always falling short, and sometimes had the wrong sign.", "Doping only moves the Fermi level in the static crystal's bands, which is crude at 10²¹ per cm³. Phonon drag and polarons are left out, and whether the crystal can be so doped or so heated isn't calculated.", "The remaining notes are on the crystal's structure and ground state.", "The gap in r²SCAN is typically 20 to 30% too narrow, by our tests."], "caution": "Some of these results are doubtful; see the notes after them.", "values": {"net_doping_per_cm3": [1e+18, 1e+19, 1e+20, 1e+21], "seebeck_coefficient_microvolt_per_K": {"300 K": [724, 526, 328, 134], "600 K": [790, 592, 394, 198], "900 K": [832, 634, 435, 239]}, "seebeck_coefficient_with_scattering_by_density_of_states_microvolt_per_K": {"300 K": [703, 505, 307, 113], "600 K": [755, 557, 358, 158], "900 K": [791, 593, 395, 196]}, "seebeck_coefficient_by_axis_microvolt_per_K": {"best conducting": {"300 K": [720, 522, 323, 129], "600 K": [779, 581, 382, 185], "900 K": [816, 618, 420, 222]}, "second": {"300 K": [726, 528, 330, 132], "600 K": [786, 587, 389, 192], "900 K": [827, 628, 430, 234]}, "third": {"300 K": [831, 634, 440, 277], "600 K": [939, 741, 542, 336], "900 K": [934, 736, 537, 333]}}, "conductivity_over_relaxation_time_1e18_per_ohm_m_s": {"300 K": [0.0087, 0.087, 0.87, 8.2], "600 K": [0.0071, 0.07, 0.7, 6.6], "900 K": [0.0054, 0.054, 0.54, 5.1]}, "conductivity_over_relaxation_time_by_axis_1e18_per_ohm_m_s": {"best conducting": {"300 K": [0.015, 0.15, 1.5, 14], "600 K": [0.011, 0.11, 1.1, 10], "900 K": [0.0082, 0.082, 0.81, 7.5]}, "second": {"300 K": [0.011, 0.11, 1.1, 10], "600 K": [0.0087, 0.087, 0.86, 8.0], "900 K": [0.0065, 0.065, 0.65, 6.1]}, "third": {"300 K": [0.00041, 0.0041, 0.042, 0.54], "600 K": [0.0011, 0.011, 0.11, 1.3], "900 K": [0.0015, 0.015, 0.16, 1.7]}}, "fermi_level_below_the_valence_band_top_eV": {"300 K": [-0.16, -0.1, -0.04, 0.04], "600 K": [-0.37, -0.25, -0.13, 0.0], "900 K": [-0.61, -0.43, -0.25, -0.06]}, "conductivity_mass_in_electron_masses": {"300 K": [3.2, 3.2, 3.3, 3.4], "600 K": [4.0, 4.0, 4.0, 4.3], "900 K": [5.2, 5.2, 5.2, 5.6]}, "seebeck_mass_in_electron_masses": {"300 K": [6.0, 6.0, 5.9, 5.2], "600 K": [5.0, 5.0, 4.9, 4.7], "900 K": [4.6, 4.6, 4.6, 4.5]}, "highest_power_factor_over_relaxation_time_1e10_W_per_m_K2_s": {"300 K": 16, "600 K": 26, "900 K": 29}, "doping_at_that_power_factor_per_cm3": {"300 K": 6e+20, "600 K": 1e+21, "900 K": 1e+21}, "seebeck_coefficient_at_that_power_factor_microvolt_per_K": {"300 K": 171, "600 K": 198, "900 K": 239}, "gap_of_these_bands_eV": 6.81}, "structure": {"cell": {"a": 8.546, "b": 5.313, "c": 7.892, "beta": 93.46}, "sites": [["Ba", "2a", 0, 0, 0], ["Hf", "2c", 0, 0, 0.5], ["P", "4i", 0.3636, 0, 0.719], ["O", "4i", 0.2282, 0, 0.5828], ["O", "4i", 0.313, 0, 0.8991], ["O", "8j", 0.0349, 0.2637, 0.3111]], "relaxed_in": "r²SCAN", "starting_structure": "a calculated one from the Materials Project"}, "ground_state": {"method": "r²SCAN", "program": "dft", "energy_above_hull_meV_per_atom": 0, "magnetic_order": "none"}, "notes_on_the_results": {"notes": ["The bands are r²SCAN's, corrected by a fit to HSE06's own levels at 48 k-points. Near the edges the fit misses a point that is left out of it by about 1 meV, on average.", "The bands have a gap of 6.81 eV, against a gap of 5.60 eV in r²SCAN with spin–orbit coupling.", "Within 0.3 eV of their top, the valence bands have maxima at the zone-boundary point k = (0, 0, 0.5) (one valley), at Γ (one valley, 0.12 eV lower), at the zone-boundary point k = (1, 0, 0) (one valley, 0.13 eV lower) and at Γ (one valley, 0.14 eV lower). Here k is in the reciprocal axes of the conventional cell. Valleys with a barrier of under 15 meV between them count as one.", "The values without an axis are for grains of all orientations side by side. In so low a symmetry the axes are the conductivity's principal ones, which are found anew at each doping and temperature. It can conduct under 5% as well along the third as it does at best, so the coefficient there is of little use.", "The highest power factor is sought among the dopings of 10¹⁷ to 10²¹ per cm³ that give the coefficient the carriers' own sign, and leave the Fermi level within 0.5 eV of the gap. At 600 and 900 K it is still rising at one of those limits."], "on_the_method": {"known_error": "In our only tests with gaps over 1 eV in r²SCAN, on three oxides and TiCoSb, whose gaps reach 2.2 eV, it fell short of all 14 measured coefficients, typically by a third."}}, "run_times": {"this_property": ["r²SCAN+SOC single point with band energies, 5 runs (12 atoms, 48 k-points): from 9 s (bands at 7 k-points) to 26 s (bands at 94 k-points) on 16 vCPUs (AMD EPYC), summing to 88 s.", "Gaussian-process model of a hybrid's correction to the bands, 3 runs: 2 s each on 4 vCPUs (AMD EPYC), summing to 6 s.", "HSE06+SOC single point with band energies, 2 runs (12 atoms, 24 k-points, light settings): 83 s (bands at 16 k-points) and 2.4 min (bands at 21 k-points) on 16 vCPUs (AMD EPYC).", "BoltzTraP2, band interpolation and Boltzmann transport (12 atoms, 10 bands, 228 irreducible k-points): 5 s on 4 vCPUs (AMD EPYC).", "BoltzTraP2, band interpolation and search for valleys (12 atoms, 10 bands, 228 irreducible k-points): 2 s on 4 vCPUs (AMD EPYC).", "Together these used 85 vCPU-minutes."]}}